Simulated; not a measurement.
{"step": "Al(CH3)2Cl* + TiBr4* → Al(CH3)2BrCl* + TiBr3*", "face": "Al₃Ti(110)", "about": "Part of a network of reactions for the thermal atomic layer deposition of Al3Ti on itself. The slab was cut from the crystal at rev-vdW-DF2's lattice (a = 3.833, c = 8.610 Å), and is 8.1 Å thick, with its lowest 57% of atoms held and Al outermost. In rev-vdW-DF2 it had the lowest surface energy of 23 endings of 9 low-index faces that aren't polar, each in its smallest cell, at chemical potentials midway between those of the film's equilibria with its two neighbouring solids. In rev-vdW-DF2's tests of this slab with Cl, CO and an adatom, a finer k-mesh than the energies' moved an energy of adsorption by up to 0.03 eV (1.9%), a wider cell (where the site was the same) by 0.007 eV (0.5%), and more held layers by 0.07 eV (4.5%), where the percentages are of those energies' mean size.", "method": "Plane-wave PAW DFT in our DFT code. rev-vdW-DF2 made the structures and vibrations, from starts that learned potentials proposed, and r²SCAN+rVV10, optB88-vdW and RPBE are single points on those structures. optB88-vdW is close kin to rev-vdW-DF2, so their agreement shows little, and RPBE has no dispersion, so it binds large fragments too weakly. A star marks what is adsorbed. Each fragment is alone in its cell on a clean face, where a film that grows is crowded and rough. Energies are electronic, with no zero-point energy unless they say so. The slab is Al66Ti18, with its lowest 48 atoms held, in a cell of 1.40 nm² by 27.5 Å, with a dipole correction. Its k-mesh is 2×2 shifted for structures and 3×3 shifted for energies, which are extrapolated from a Gaussian smearing of 0.2 eV. Each energy had a search for lower electronic states. rev-vdW-DF2's also tested for a magnet, and the other methods have spin only where it found one. Wavenumbers are with the slab held still, so by the reduced mass the stretch of a bond to one of its atoms is too low, by up to about half where that atom is much the lighter. Reactants and products are each at their lowest found, and apart, from runs that aren't among those timed here. For a metal complex that any cycle doses, a whole silane, H2, O2, O3 and N2O, that is only among the forms in which it lands from the gas. Atoms count as bonded within 1.22 times the sum of their covalent radii plus 0.1 Å, and hollows of different stacking aren't told apart.", "search": "The learned potential PET-MAD began 36 scans and 80 guesses with the bonds half made, and refined the lowest. Another learned potential climbed from 32 copies of the lowest tops. DFT tried 2 of the lowest paths, and a lower one may exist. Moves between sites and conformers are taken to be faster than the step. One calculator jumped between all these structures, which is the likely cause of any warning on its trajectory's energy.", "known_errors": ["Against 15 barriers of small molecules on Ru, Rh, Ir and NiAl, derived from measurements (three are those of functionals that match molecular beams, one of them RPBE), the mean absolute error was 0.41 eV (46% of the mean size) in rev-vdW-DF2, 0.50 (55%) in r²SCAN+rVV10, 0.35 (39%) in optB88-vdW and 0.16 (18%) in RPBE. On average rev-vdW-DF2 put the 7 from the gas 0.56 eV (77%) too low, the 5 splittings on the surface 0.29 eV (31%) too low and the 3 recombinations 0.28 eV (22%) too high. In rev-vdW-DF2, 29 differences between them of over 0.2 eV (0.87 on average) were 58% off, and 86% had the right sign. So rev-vdW-DF2 missed our pass mark (0.2 eV and 25%, with differences under 50% off and 85% right in sign). RPBE met it. Trends between faces are barely tested. No measured case had a halogen, a precursor or a large ligand, or was on Mo or a silicide.", "In all 26 whole reactions that were checked against tabulated enthalpies (of metal halides, carbonyls and RuO₄), all four methods put the way from the gaseous precursor to the film too far uphill, by a mean 1.6 to 1.9 eV a molecule (47% to 57% of the mean size). Their spread doesn't show this error, and how it's shared among the steps is unknown.", "A random 162 steps were searched again on PET-MAD alone, about three times as hard and from another seed. In rev-vdW-DF2 its top was over 0.1 eV lower (about 14% of a typical barrier) in 24, and that much higher in 11. Only 10 of the lower ones were converged saddles that lead to the products, and those were at most 0.5 eV lower.", "As a test of the program alone, VASP made r²SCAN+rVV10 single points on the same structures for 1099 steps of smaller fragments without spin. Its barriers differed from our DFT code's by a mean 0.004 eV (0.6% of their mean size), and by at most 0.03."], "outcome": "On the lowest proposed path DFT couldn't converge this step's saddle, so the barrier is only an estimate, which may be too high or too low. The top is no stationary point: DFT relaxed it with its reacting coordinates held where PET-MAD's path was highest, and with springs on any other bond within the adsorbate that was about to part. Its distances from the slab were held too, as a first relaxation slid away from that point or was otherwise unsound. ", "reaction_energy_eV": {"rev-vdW-DF2": 0.13, "r²SCAN+rVV10": 0.09, "optB88-vdW": 0.0, "RPBE": -0.25, "range": "0.38 eV, 323% of their mean size (0.13 eV without RPBE)", "signs": "differ, but only by RPBE's"}, "in_rev-vdW-DF2": {"apart": {"Al(CH3)2Cl*": "Al to 4 Al and 1 Ti; Cl to 2 Al", "TiBr4*": "Ti to 4 Al and 1 Ti; Br to 1 Al (×4)", "Al(CH3)2BrCl*": "Br to 1 Al; Cl to 1 Al", "TiBr3*": "Ti to 4 Al and 1 Ti; Br to 1 Al (×3)"}, "at_the_top": {"bonds_to_the_slab_Å": {"Ti11–Ti(s)": [2.79], "Ti11–Al(s)": [2.97, 3.0, 3.03, 3.03], "Br12–Al(s)": [2.5], "Br13–Al(s)": [2.53], "Br14–Al(s)": [2.55], "Br15–Al(s)": [2.54]}, "own_bonds_Å": {"Al1–C2": 1.94, "Al1–C6": 1.94, "Al1–Cl10": 2.18, "Ti11–Br12": 2.62, "Ti11–Br13": 2.62, "Ti11–Br14": 2.61, "Ti11–Br15": 2.62}, "bader_charge_e": -1.69, "bader_charges_e": {"Al1": 2.25, "C2": -0.77, "C6": -0.75, "Cl10": -0.84, "Ti11": 1.17, "Br12": -0.71, "Br13": -0.71, "Br14": -0.7, "Br15": -0.71}, "work_function_eV": {"clean": 4.3, "with_it": 4.14}, "d_band_centre_of_the_bonded_atoms_when_clean_eV": 1.23, "moment_of_the_cell_μB": 0.26, "largest_move_of_a_slab_atom_Å": 0.11, "wavenumbers_cm-1": "32i 17i 26 31 36 45 45 58 58 70 81 88 98 98 107 114 116 121 126 137 159 165 172 210 235 237 397 576 585 624 677 721 733 1185 1193 1386 1389 1400 1404 2924 2936 2996 3001 3011 3020", "structure_Å": "Al1 0.00 0.00 4.21; C2 0.29 1.84 3.66; H3 0.48 1.91 2.57; H4 1.13 2.31 4.18; H5 -0.61 2.43 3.88; C6 -0.70 -0.73 5.86; H7 0.10 -1.02 6.56; H8 -1.29 -1.64 5.65; H9 -1.34 0.00 6.38; Cl10 0.14 -1.53 2.66; Ti11 5.24 1.58 1.62; Br12 3.67 3.46 2.56; Br13 6.84 -0.27 2.57; Br14 3.38 -0.01 2.53; Br15 7.11 3.22 2.46; Ti(s) 5.18 1.58 -1.17; Al(s) 3.79 -0.58 0.07; Al(s) 6.57 3.75 0.04; Al(s) 6.56 -0.59 0.09; Al(s) 3.79 3.76 0.08"}}, "doubts": ["Some of these results are doubtful; see the notes after them."], "notes_on_the_results": {"doubts": ["TiBr4* has a moment in r²SCAN+rVV10 that differs from rev-vdW-DF2's by over 2 μB, so that energy may include the slab's own magnetism.", "TiBr4* had the program's warning on its electronic state: unconfirmed state.", "TiBr3* has a moment in r²SCAN+rVV10 that differs from rev-vdW-DF2's by over 2 μB, so that energy may include the slab's own magnetism.", "TiBr3* had the program's warning on its electronic state: unconfirmed state.", "The top has a moment in r²SCAN+rVV10 that differs from rev-vdW-DF2's by over 2 μB, so that energy may include the slab's own magnetism."]}, "run_times": ["a search for a fragment's poses with the learned potential PET-MAD (94 atoms): 1,115 s on 16 vCPUs (Intel Xeon).", "a search for a step's saddles with the learned potential PET-MAD (99 atoms): 3,443 s on 16 vCPUs (AMD EPYC).", "rev-vdW-DF2 search for a saddle and its ends in our DFT code, with the learned potential PET-MAD choosing the steps (99 atoms): 993 s on 16 vCPUs (Intel Xeon).", "rev-vdW-DF2 relaxation of a slab in our DFT code (84 atoms): 22 s on 16 vCPUs (AMD EPYC).", "rev-vdW-DF2 single point on a slab in our DFT code, with a search for lower electronic states, 3 runs (84 to 99 atoms): 15 to 319 s each on 16 vCPUs (AMD EPYC, Intel Xeon).", "r²SCAN+rVV10 single point on a slab in our DFT code, with a search for lower electronic states, 2 runs (84 to 99 atoms): 85 to 1,558 s each on 16 vCPUs (AMD EPYC).", "optB88-vdW single point on a slab in our DFT code, with a search for lower electronic states, 2 runs (84 to 99 atoms): 29 to 181 s each on 16 vCPUs (AMD EPYC).", "RPBE single point on a slab in our DFT code, with a search for lower electronic states, 2 runs (84 to 99 atoms): 21 to 218 s each on 16 vCPUs (AMD EPYC, Intel Xeon).", "searches for saddles and their ends with a learned potential, and not DFT (99 atoms): 13 s on one shared H100.", "rev-vdW-DF2 relaxation of a held top in our DFT code, with the learned potential PET-MAD choosing the steps (99 atoms): 131 s on 16 vCPUs (AMD EPYC).", "rev-vdW-DF2 force constants of an adsorbate by finite differences in our DFT code, 3 runs (99 atoms): 556 to 1,841 s each on 16 vCPUs (AMD EPYC, Intel Xeon)."]}